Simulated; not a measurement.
{"series": "The coherent twin boundary on (1 1 1) in zinc-blende CdTe, by biaxial strain", "what_changes": "the biaxial strain", "about": "These values are gathered from the members' own records, and the series may have further members that aren't given here. A pair of members is compared in the methods that have both. The methods disagree on it if two put it in opposite orders, each by more than any stated margin, and it's otherwise too close to tell if one is within that margin. Signs are counted likewise. A percentage is null where the mean size is within the margin. Agreement between methods doesn't show that they're right.", "quantities": [{"quantity": "the fault's energy, in mJ/m²", "methods_and_checks": [{"for": ["−2% of biaxial strain", "+2% of biaxial strain"], "about": "r²SCAN relaxed a member in the DFT code, with plane waves and PAW, and any other functional is a single point on that structure, scaled to its own volume but for HSE06 and TASK. The strain lies in the fault's plane, and the crystal is free along the normal. Against measured intrinsic, I2 and single Shockley faults in 20 semiconductors, the median error was 10% (6 mJ/m²) in r²SCAN, 11% in HSE06, 18% in PBEsol and 29% in LDA. r²SCAN missed by a factor of 1.7 to 4.6 in ZnO, where it was low, and in GaN, InN, BeO, ZnS and ZnSe, where it was high. Other stackings' energies weren't checked. The effect of strain or of carriers hasn't been checked against measurements."}, {"for": ["none"], "about": "r²SCAN relaxed a member in the DFT code, with plane waves and PAW, and any other functional is a single point on that structure, scaled to its own volume but for HSE06 and TASK. Against measured intrinsic, I2 and single Shockley faults in 20 semiconductors, the median error was 10% (6 mJ/m²) in r²SCAN, 11% in HSE06, 18% in PBEsol and 29% in LDA. r²SCAN missed by a factor of 1.7 to 4.6 in ZnO, where it was low, and in GaN, InN, BeO, ZnS and ZnSe, where it was high. Other stackings' energies weren't checked."}], "members": [{"member": "−2% of biaxial strain", "r2SCAN": 3.4, "HSE06": 3.6, "PBEsol": 4.5, "LDA": 5.1}, {"member": "none", "r2SCAN": 4.6, "HSE06": 4.6, "PBEsol": 5.9, "LDA": 7.1}, {"member": "+2% of biaxial strain", "r2SCAN": 5.7, "HSE06": 5.4, "PBEsol": 7.1, "LDA": 9.0}], "agreement": {"margin": 2.0, "all methods": {"on_each_member's_sign": {"agree": 3, "disagree": 0}, "on_each_pair's_order": {"agree": 0, "disagree": 0, "too_close_to_tell": 3}}, "HSE06 against r2SCAN": {"on_each_member's_sign": {"agree": 3, "disagree": 0}, "on_each_pair's_order": {"agree": 0, "disagree": 0, "too_close_to_tell": 3}, "mean_difference": -0.0333, "mean_absolute_difference_as_percent_of_the_mean_size": 3.6, "mean_absolute_difference_in_changes_between_members_as_percent_of_their_mean_size": null}, "PBEsol against r2SCAN": {"on_each_member's_sign": {"agree": 3, "disagree": 0}, "on_each_pair's_order": {"agree": 1, "disagree": 0, "too_close_to_tell": 2}, "mean_difference": 1.27, "mean_absolute_difference_as_percent_of_the_mean_size": 27.7, "mean_absolute_difference_in_changes_between_members_as_percent_of_their_mean_size": null}, "LDA against r2SCAN": {"on_each_member's_sign": {"agree": 3, "disagree": 0}, "on_each_pair's_order": {"agree": 1, "disagree": 0, "too_close_to_tell": 2}, "mean_difference": 2.5, "mean_absolute_difference_as_percent_of_the_mean_size": 54.7, "mean_absolute_difference_in_changes_between_members_as_percent_of_their_mean_size": null}}}, {"quantity": "the narrowing of the gap in the repeated cell, in eV", "methods_and_checks": [{"for": ["−2% of biaxial strain", "+2% of biaxial strain"], "about": "Repeating the fault confines an edge that it doesn't bind, which lessens a narrowing or makes it negative. A lone fault has no such part. r²SCAN relaxed a member in the DFT code, with plane waves and PAW, and any other functional is a single point on that structure, scaled to its own volume but for HSE06 and TASK. Against 12 measured falls of an exciton's energy at stacking faults, HSE06's narrowing had a median error of 23% (0.03 eV). It was within 15% for six of seven faults in 4H-SiC and 78% too large for the (4,1) fault, and 31 to 52% too small in GaN, ZnO and GaAs. Other boundaries' levels weren't checked. Cells half as long again moved five narrowings by 0.02 eV (14%) on average, and more than doubled 3C-SiC's, which is polar. The effect of strain or of carriers hasn't been checked against measurements."}, {"for": ["none"], "about": "Repeating the fault confines an edge that it doesn't bind, which lessens a narrowing or makes it negative. A lone fault has no such part. r²SCAN relaxed a member in the DFT code, with plane waves and PAW, and any other functional is a single point on that structure, scaled to its own volume but for HSE06 and TASK. Against 12 measured falls of an exciton's energy at stacking faults, HSE06's narrowing had a median error of 23% (0.03 eV). It was within 15% for six of seven faults in 4H-SiC and 78% too large for the (4,1) fault, and 31 to 52% too small in GaN, ZnO and GaAs. Other boundaries' levels weren't checked. Cells half as long again moved five narrowings by 0.02 eV (14%) on average, and more than doubled 3C-SiC's, which is polar."}], "members": [{"member": "−2% of biaxial strain", "HSE06": -0.002, "r2SCAN": -0.003, "TASK": -0.003}, {"member": "none", "HSE06": -0.004, "r2SCAN": -0.004, "TASK": -0.005}, {"member": "+2% of biaxial strain", "HSE06": -0.011, "r2SCAN": -0.011, "TASK": -0.012}], "agreement": {"margin": 0.01, "all methods": {"on_each_member's_sign": {"agree": 1, "disagree": 0, "too_close_to_tell": 2}, "on_each_pair's_order": {"agree": 0, "disagree": 0, "too_close_to_tell": 3}}, "r2SCAN against HSE06": {"on_each_member's_sign": {"agree": 1, "disagree": 0, "too_close_to_tell": 2}, "on_each_pair's_order": {"agree": 0, "disagree": 0, "too_close_to_tell": 3}, "mean_difference": -0.000333, "mean_absolute_difference_as_percent_of_the_mean_size": null, "mean_absolute_difference_in_changes_between_members_as_percent_of_their_mean_size": null}, "TASK against HSE06": {"on_each_member's_sign": {"agree": 1, "disagree": 0, "too_close_to_tell": 2}, "on_each_pair's_order": {"agree": 0, "disagree": 0, "too_close_to_tell": 3}, "mean_difference": -0.001, "mean_absolute_difference_as_percent_of_the_mean_size": null, "mean_absolute_difference_in_changes_between_members_as_percent_of_their_mean_size": null}}}]}